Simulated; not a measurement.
{"formula": "Sr2MgOsO6", "space_group": "I4/m", "property": "a calculation that gave no result", "of": {"calculation": "magnetocrystalline anisotropy", "settings": {"functional": "r2SCAN", "self-consistent": false}}, "method": {"name": "magnetocrystalline anisotropy, for the crystal as relaxed in r²SCAN", "program": "dft"}, "notes": ["The remaining notes are on the crystal's structure and ground state.", "Without a U, r²SCAN can turn an insulating oxide or halide with moments into a metal.", "The magnetic orders were compared without spin–orbit coupling, which is strong on Os, and can change which is lowest.", "r²SCAN can give a metal moments that are too large, or that the real one lacks, and can choose the wrong order."], "caution": "The crystal's structure or ground state is in some doubt; see the notes after the results.", "structure": {"cell": {"a": 5.548, "c": 7.934}, "sites": [["Sr", "4d", 0, 0.5, 0.25], ["Mg", "2a", 0, 0, 0], ["Os", "2b", 0, 0, 0.5], ["O", "4e", 0, 0, 0.258], ["O", "8h", 0.2286, 0.2873, 0]], "relaxed_in": "r²SCAN", "starting_structure": "a calculated one from the Materials Project"}, "ground_state": {"method": "r²SCAN", "program": "dft", "energy_above_hull_meV_per_atom": 0, "magnetic_order": "ferromagnetic"}, "notes_on_the_results": {"notes": ["The anisotropy is not settled, since the spins' response to spin–orbit coupling could not be solved.", "The remaining notes are on the crystal's structure and ground state.", "The Os ions lie on a symmetry axis and, by a rough count from the net moment, may have their d level partly filled. Uniform strains that split it led to no clearly lower state, but no run started from a Jahn–Teller distortion that alternates from ion to ion. So r²SCAN could have missed a gap that needs such a distortion, or an order of the orbitals or charges."]}, "run_times": {"this_calculation": ["r²SCAN single point with force-theorem magnetic anisotropy, stopped by an error (10 atoms, 7×7×7 k-mesh, spin-polarised): 17 s on 16 vCPUs (AMD EPYC)."]}}